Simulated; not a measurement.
{"formula": "Mg14NbSn", "space_group": "Amm2", "property": "magnetic ground state among collinear orders", "method": {"name": "r²SCAN", "program": "dft", "known_error": "On metals with no moment on V to Ni or in an f shell in our tests, it told rightly whether a magnet has a net moment or is an antiferromagnet in 4 of 7, gave moments to 7 of 18 that have no magnetic order, and made weak magnets' moments several times too large. Its competing phases and elements may have used any of our builds. Put on one zero, their energies agreed within 0.13 meV per atom in nine of ten, but about one magnetic run in fifty ended in another state."}, "notes": ["The moments are spins alone, and a site's is that within a sphere whose radius is about 0.4 of its atom's shortest bond.", "The values with spin–orbit coupling rest on a further run, with no atom moved and the spins started along c. All the others leave it out.", "r²SCAN can give a metal moments that are too large, or that the real one lacks, and can choose the wrong order."], "caution": "Some of these results are doubtful; see the notes after them.", "values": {"magnetic_order": "antiferromagnetic", "kind_of_order_is_decided_in_this_method": true, "net_moment_μB_per_formula_unit": 0.0, "site_moments_μB": {"Nb": [1.59, -1.59]}, "with_spin_orbit": {"sizes_of_spin_moments_μB": {"Nb": 1.57}}, "without_it_on_the_same_k_points": {"sizes_of_spin_moments_μB": {"Nb": 1.58}}, "list_of_orders": [{"order": "the ground state's order (spins opposed in all of the Nb–Nb pairs at 6.22 Å, half at 6.32 Å and none at 10.24 Å)", "energy_meV_per_magnetic_atom": -70}, {"order": "spins opposed in all of the Nb–Nb pairs at 6.22 Å, half at 6.32 Å and all at 10.24 Å", "energy_meV_per_magnetic_atom": -68}, {"order": "spins opposed in none of the Nb–Nb pairs at 6.22 Å, all at 6.32 Å and all at 10.24 Å", "energy_meV_per_magnetic_atom": -41}, {"order": "spins opposed in none of the Nb–Nb pairs at 6.22 Å, all at 6.32 Å and none at 10.24 Å", "energy_meV_per_magnetic_atom": -30}, {"order": "parallel spins", "energy_meV_per_magnetic_atom": 0}]}, "structure": {"cell": {"a": 10.276, "b": 6.186, "c": 11.022}, "sites": [["Mg", "2a", 0, 0, 0.0004], ["Mg", "2a", 0, 0, 0.5], ["Mg", "4c", 0.2472, 0, 0.6649], ["Mg", "4c", 0.2521, 0, 0.161], ["Mg", "4d", 0, 0.2495, 0.251], ["Mg", "4e", 0.5, 0.2485, 0.2489], ["Mg", "8f", 0.2536, 0.2448, 0.9144], ["Nb", "2b", 0.5, 0, 1.0004], ["Sn", "2b", 0.5, 0, 0.5013]], "relaxed_in": "r²SCAN", "starting_structure": "a calculated one from the Alexandria database"}, "ground_state": {"method": "r²SCAN", "program": "dft", "energy_above_hull_meV_per_atom": 83}, "notes_on_the_results": {"notes": ["By their coarse meshes of k-points, the list's energies can be several meV off.", "Learned potentials relaxed some other structures of this formula and put them higher, and DFT didn't calculate them, so one may still be lower.", "Spins are opposed in all of the Nb–Nb pairs at 6.19 Å and in half at 6.32 Å. The spins form alternating (011) layers, 5.4 Å apart.", "This is the lowest state found from seven collinear starts. The list's distances and energies, per Nb, are from rougher runs with fewer k-points, on the structure relaxed from parallel spins. With the two compared states relaxed and with the full k-points, this state lies 77 meV per Nb below parallel spins. The list leaves out further states, from +39 up.", "In its magnetic order, a distortion strains the crystal by up to 0.4%, which is averaged out in the structure that is given."]}}